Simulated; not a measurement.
{"formula": "Cd2MnSe3", "space_group": "Cc", "property": "altermagnetism and spin splitting", "method": {"name": "r²SCAN+rVV10", "program": "dft", "known_error": "Its classing of a given order agreed with a second analysis for all 137 antiferromagnets in our tests, so it is as sure as the calculated order and structure."}, "notes": ["These values belong to the calculated collinear order, which may well not be the real one, and another order would have others.", "The remaining notes are on the crystal's structure and ground state.", "Without a U, the gap in r²SCAN+rVV10 of a compound with moments on an open d shell can be several times too narrow.", "r²SCAN+rVV10 can choose the wrong magnetic order, or give one to a crystal that really has none."], "structure": {"cell": {"a": 7.36, "b": 12.747, "c": 7.345, "beta": 109.38}, "sites": [["Cd", "4a", 0, 0.0838, 0], ["Cd", "4a", 0.0013, 0.2526, 0.4999], ["Mn", "4a", 0.0018, 0.4192, 0.0018], ["Se", "4a", 0.119, 0.4231, 0.3657], ["Se", "4a", 0.1217, 0.2572, 0.8806], ["Se", "4a", 0.1383, 0.0841, 0.381]], "relaxed_in": "r²SCAN+rVV10", "starting_structure": "a calculated one from the Alexandria database"}, "values": {"is_altermagnet": false, "largest_spin_moment_within_a_sphere_μB": 4.26, "best_other_order_less_best_altermagnet_meV_per_magnetic_atom": -2.8}, "ground_state": {"method": "r²SCAN+rVV10", "program": "dft", "energy_above_hull_meV_per_atom": 12, "magnetic_order": "antiferromagnetic"}, "notes_on_the_results": {"notes": ["In the calculated order, spins are opposed in all of the Mn–Mn pairs at 4.21 Å and in half at 6.06 Å. The real crystal's pattern can be another.", "It isn't an altermagnet, since a translation takes one spin's atoms to the other's, which makes the two spins' bands the same at every k-point. Of the orders that were searched, the best altermagnet lies 2.8 meV per Mn higher. That compares the best order of each sort on the structure and k-points of the search's rougher runs, and so leaves out what each gains by relaxing."]}}